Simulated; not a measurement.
{"series": "cyclo[CH(SiH)CHCHCHCH]* → cyclo[CH(Si)CHCHCHCH]* + H*, on the clean faces of conductors", "what_changes": "the face", "about": "These values are gathered from the members' own records, and the series may have further members that aren't given here. A pair of members is compared in the methods that have both. The methods disagree on it if two put it in opposite orders, each by more than any stated margin, and it's otherwise too close to tell if one is within that margin. Signs are counted likewise. A percentage is null where the mean size is within the margin. Agreement between methods doesn't show that they're right.", "quantities": [{"quantity": "the reaction's energy, in eV", "methods_and_checks": ["Plane-wave PAW DFT. rev-vdW-DF2 made the structures and vibrations, from starts that learned potentials proposed, and r²SCAN+rVV10, optB88-vdW and RPBE are single points on those structures. optB88-vdW is close kin to rev-vdW-DF2, so their agreement shows little, and RPBE has no dispersion, so it binds large fragments too weakly. A star marks what is adsorbed. Each fragment is alone in its cell on a clean face, where a film that grows is crowded and rough. Energies are electronic, with no zero-point energy unless they say so. Against 9 binding energies of H, O and small molecules on Ru, Rh and Ir, derived from measurements, the mean absolute error was 0.33 eV (29% of the mean size) in rev-vdW-DF2, 0.49 (43%) in r²SCAN+rVV10, 0.33 (29%) in optB88-vdW and 0.29 (25%) in RPBE. In rev-vdW-DF2, all of them were too strong. RPBE's error is mostly that of NH₃ and two alkanes, which it binds too weakly or not at all. In rev-vdW-DF2, 7 differences between them of over 0.2 eV (0.61 on average) were 25% off, and 100% had the right sign. So rev-vdW-DF2 missed our pass mark (0.2 eV and 25%, with differences under 50% off and 85% right in sign). Trends between faces are barely tested. No measured case had a halogen, a precursor or a large ligand, or was on Mo or a compound."], "members": [{"member": "C49-TiSi₂(021)", "rev-vdW-DF2": -0.08, "r²SCAN+rVV10": 0.02, "optB88-vdW": -0.04, "RPBE": -0.3}, {"member": "C54-TiSi₂(111)", "rev-vdW-DF2": -0.02, "r²SCAN+rVV10": 0.03, "optB88-vdW": 0.1, "RPBE": 0.31}, {"member": "C54-TiSi₂(131)", "rev-vdW-DF2": -0.04, "r²SCAN+rVV10": 0.01, "optB88-vdW": -0.03, "RPBE": -0.02}, {"member": "CoSi(100)", "rev-vdW-DF2": 0.28, "r²SCAN+rVV10": 0.36, "optB88-vdW": 0.27, "RPBE": 0.26}, {"member": "CoSi₂(110)", "rev-vdW-DF2": 0.03, "r²SCAN+rVV10": -0.02, "optB88-vdW": 0.05, "RPBE": -0.54}, {"member": "CoSi₂(111)", "rev-vdW-DF2": -0.17, "r²SCAN+rVV10": -0.39, "optB88-vdW": -0.01, "RPBE": -0.43}, {"member": "CsCl-type RuSi(110)", "rev-vdW-DF2": 0.35, "r²SCAN+rVV10": 0.4, "optB88-vdW": 0.4, "RPBE": 0.46}, {"member": "HfSi(210)", "rev-vdW-DF2": 0.33, "r²SCAN+rVV10": 0.4, "optB88-vdW": 0.43, "RPBE": 0.4}, {"member": "IrSi(011)", "rev-vdW-DF2": 0.18, "r²SCAN+rVV10": 0.23, "optB88-vdW": 0.16, "RPBE": -0.02}, {"member": "MnP-type RhSi(011)", "rev-vdW-DF2": 0.32, "r²SCAN+rVV10": 0.37, "optB88-vdW": 0.27, "RPBE": 0.16}, {"member": "Mo₃Si(110)", "rev-vdW-DF2": 0.23, "r²SCAN+rVV10": 0.22, "optB88-vdW": 0.28, "RPBE": 0.38}, {"member": "Mo₅Si₃(110)", "rev-vdW-DF2": -0.21, "r²SCAN+rVV10": -0.21, "optB88-vdW": -0.16, "RPBE": -0.2}, {"member": "NbSi₂(10-12)", "rev-vdW-DF2": -0.36, "r²SCAN+rVV10": -0.42, "optB88-vdW": -0.36, "RPBE": -0.37}, {"member": "NiSi(010)", "rev-vdW-DF2": -0.01, "r²SCAN+rVV10": -0.08, "optB88-vdW": 0.05, "RPBE": 0.06}, {"member": "NiSi(111)", "r²SCAN+rVV10": -0.78, "optB88-vdW": -0.67, "RPBE": -0.76}, {"member": "NiSi₂(111)", "rev-vdW-DF2": 0.13, "r²SCAN+rVV10": 0.09, "optB88-vdW": 0.11, "RPBE": 0.11}, {"member": "PtSi(011)", "rev-vdW-DF2": -0.25, "r²SCAN+rVV10": -0.28, "optB88-vdW": -0.14, "RPBE": -0.36}, {"member": "ScSi(010)", "rev-vdW-DF2": -0.13, "r²SCAN+rVV10": -0.17, "optB88-vdW": -0.16, "RPBE": -0.22}, {"member": "TaSi₂(10-12)", "rev-vdW-DF2": -0.21, "r²SCAN+rVV10": -0.27, "optB88-vdW": -0.21, "RPBE": -0.21}, {"member": "TiSi(210)", "rev-vdW-DF2": 0.22, "r²SCAN+rVV10": 0.24, "optB88-vdW": 0.31, "RPBE": 0.26}, {"member": "Ti₅Si₃(0001)", "note": "cyclo[CH(SiH)CHCHCHCH]* has no spin in r²SCAN+rVV10, which would make the slab a stronger magnet. Its energy includes rev-vdW-DF2's change with spin less the clean slab's, of -0.03 eV. cyclo[CH(SiH)CHCHCHCH]* had the program's warning on its electronic state: unconfirmed state. H* has no spin in r²SCAN+rVV10, which would make the slab a stronger magnet. Its energy includes rev-vdW-DF2's change with spin less the clean slab's, of -0.03 eV. H* had the program's warning on its electronic state: changed order, unconfirmed state. cyclo[CH(Si)CHCHCHCH]* has no spin in r²SCAN+rVV10, which would make the slab a stronger magnet. Its energy includes rev-vdW-DF2's change with spin less the clean slab's, of -0.02 eV. cyclo[CH(Si)CHCHCHCH]* had the program's warning on its electronic state: unconfirmed state.", "rev-vdW-DF2": -0.84, "r²SCAN+rVV10": -0.89, "optB88-vdW": -0.84, "RPBE": -0.83}, {"member": "ZrSi₂(021)", "rev-vdW-DF2": -0.48, "r²SCAN+rVV10": -0.47, "optB88-vdW": -0.47, "RPBE": -0.76}, {"member": "hexagonal MoSi₂(10-11)", "rev-vdW-DF2": -0.52, "r²SCAN+rVV10": -0.58, "optB88-vdW": -0.47, "RPBE": -0.5}, {"member": "tetragonal MoSi₂(110)", "rev-vdW-DF2": 0.39, "r²SCAN+rVV10": 0.4, "optB88-vdW": 0.31, "RPBE": 0.09}, {"member": "tetragonal MoSi₂(112)", "note": "cyclo[CH(SiH)CHCHCHCH]* moves an atom of the slab by 0.77 Å, so it doesn't simply lie on the face as that was cut.", "rev-vdW-DF2": -0.13, "r²SCAN+rVV10": -0.18, "optB88-vdW": -0.04, "RPBE": -0.38}, {"member": "δ-Ni₂Si(100)", "rev-vdW-DF2": -0.16, "r²SCAN+rVV10": -0.19, "optB88-vdW": -0.14, "RPBE": -0.19}]}, {"quantity": "the barrier, as the rise from the reactants to the highest of them, the top and the products, in eV", "methods_and_checks": ["Plane-wave PAW DFT. rev-vdW-DF2 made the structures and vibrations, from starts that learned potentials proposed, and r²SCAN+rVV10, optB88-vdW and RPBE are single points on those structures. optB88-vdW is close kin to rev-vdW-DF2, so their agreement shows little, and RPBE has no dispersion, so it binds large fragments too weakly. A star marks what is adsorbed. Each fragment is alone in its cell on a clean face, where a film that grows is crowded and rough. Energies are electronic, with no zero-point energy unless they say so. Against 15 barriers of small molecules on Ru, Rh, Ir and NiAl, derived from measurements (three are those of functionals that match molecular beams, one of them RPBE), the mean absolute error was 0.41 eV (46% of the mean size) in rev-vdW-DF2, 0.50 (55%) in r²SCAN+rVV10, 0.35 (39%) in optB88-vdW and 0.16 (18%) in RPBE. On average rev-vdW-DF2 put the 7 from the gas 0.56 eV (77%) too low, the 5 splittings on the surface 0.29 eV (31%) too low and the 3 recombinations 0.28 eV (22%) too high. In rev-vdW-DF2, 29 differences between them of over 0.2 eV (0.87 on average) were 58% off, and 86% had the right sign. So rev-vdW-DF2 missed our pass mark (0.2 eV and 25%, with differences under 50% off and 85% right in sign). RPBE met it. Trends between faces are barely tested. No measured case had a halogen, a precursor or a large ligand, or was on Mo or a silicide."], "members": [{"member": "C49-TiSi₂(021)", "rev-vdW-DF2": 0.62, "r²SCAN+rVV10": 0.86, "optB88-vdW": 0.67, "RPBE": 0.41}, {"member": "C54-TiSi₂(111)", "rev-vdW-DF2": 0.48, "r²SCAN+rVV10": 0.47, "optB88-vdW": 0.56, "RPBE": 0.52}, {"member": "C54-TiSi₂(131)", "rev-vdW-DF2": 0.32, "r²SCAN+rVV10": 0.36, "optB88-vdW": 0.34, "RPBE": 0.3}, {"member": "CoSi(100)", "rev-vdW-DF2": 0.38, "r²SCAN+rVV10": 0.42, "optB88-vdW": 0.32, "RPBE": 0.26}, {"member": "CoSi₂(110)", "note": "On a rigid slab the saddle has no imaginary mode, so its lowest one is left out of the rates.", "rev-vdW-DF2": 0.45, "r²SCAN+rVV10": 0.5, "optB88-vdW": 0.51, "RPBE": 0.05}, {"member": "CoSi₂(111)", "rev-vdW-DF2": 0.88, "r²SCAN+rVV10": 0.91, "optB88-vdW": 0.92, "RPBE": 1.0}, {"member": "CsCl-type RuSi(110)", "rev-vdW-DF2": 0.67, "r²SCAN+rVV10": 0.77, "optB88-vdW": 0.75, "RPBE": 0.8}, {"member": "HfSi(210)", "rev-vdW-DF2": 0.59, "r²SCAN+rVV10": 0.69, "optB88-vdW": 0.69, "RPBE": 0.65}, {"member": "IrSi(011)", "rev-vdW-DF2": 0.29, "r²SCAN+rVV10": 0.38, "optB88-vdW": 0.26, "RPBE": 0.09}, {"member": "MnP-type RhSi(011)", "rev-vdW-DF2": 0.45, "r²SCAN+rVV10": 0.56, "optB88-vdW": 0.48, "RPBE": 0.38}, {"member": "Mo₃Si(110)", "rev-vdW-DF2": 0.23, "r²SCAN+rVV10": 0.22, "optB88-vdW": 0.28, "RPBE": 0.38}, {"member": "Mo₅Si₃(110)", "rev-vdW-DF2": 0.51, "r²SCAN+rVV10": 0.46, "optB88-vdW": 0.73, "RPBE": 0.8}, {"member": "NbSi₂(10-12)", "rev-vdW-DF2": 0.02, "r²SCAN+rVV10": 0.02, "optB88-vdW": 0.03, "RPBE": 0.02}, {"member": "NiSi(010)", "r²SCAN+rVV10": 0.67, "optB88-vdW": 0.71, "RPBE": 0.64}, {"member": "NiSi(111)", "note": "The saddle's mode hardly changes the reacting Si–H distance, so it's mainly another motion, such as a turn, a slide or an approach to the slab.", "rev-vdW-DF2": 0.59, "r²SCAN+rVV10": 0.57, "optB88-vdW": 0.55, "RPBE": 0.51}, {"member": "NiSi₂(111)", "rev-vdW-DF2": 0.73, "r²SCAN+rVV10": 0.85, "optB88-vdW": 0.74, "RPBE": 0.72}, {"member": "PtSi(011)", "rev-vdW-DF2": 0.49, "r²SCAN+rVV10": 0.57, "RPBE": 0.47}, {"member": "ScSi(010)", "rev-vdW-DF2": 0.5, "r²SCAN+rVV10": 0.5, "optB88-vdW": 0.48, "RPBE": 0.44}, {"member": "TaSi₂(10-12)", "rev-vdW-DF2": 0.03, "r²SCAN+rVV10": 0.03, "optB88-vdW": 0.04, "RPBE": 0.02}, {"member": "TiSi(210)", "rev-vdW-DF2": 0.57, "optB88-vdW": 0.67, "RPBE": 0.65}, {"member": "Ti₅Si₃(0001)", "note": "cyclo[CH(SiH)CHCHCHCH]* has no spin in r²SCAN+rVV10, which would make the slab a stronger magnet. Its energy includes rev-vdW-DF2's change with spin less the clean slab's, of -0.03 eV. cyclo[CH(SiH)CHCHCHCH]* had the program's warning on its electronic state: unconfirmed state. H* has no spin in r²SCAN+rVV10, which would make the slab a stronger magnet. Its energy includes rev-vdW-DF2's change with spin less the clean slab's, of -0.03 eV. H* had the program's warning on its electronic state: changed order, unconfirmed state. cyclo[CH(Si)CHCHCHCH]* has no spin in r²SCAN+rVV10, which would make the slab a stronger magnet. Its energy includes rev-vdW-DF2's change with spin less the clean slab's, of -0.02 eV. cyclo[CH(Si)CHCHCHCH]* had the program's warning on its electronic state: unconfirmed state. The top has no spin in r²SCAN+rVV10, which would make the slab a stronger magnet. Its energy includes rev-vdW-DF2's change with spin less the clean slab's, of -0.03 eV. The top had the program's warning on its electronic state: unconfirmed state. ", "rev-vdW-DF2": 0.57, "r²SCAN+rVV10": 0.66, "optB88-vdW": 0.66, "RPBE": 0.6}, {"member": "ZrSi₂(021)", "rev-vdW-DF2": 0.4, "r²SCAN+rVV10": 0.47, "optB88-vdW": 0.38, "RPBE": 0.07}, {"member": "hexagonal MoSi₂(10-11)", "rev-vdW-DF2": 0.15, "r²SCAN+rVV10": 0.14, "optB88-vdW": 0.18, "RPBE": 0.14}, {"member": "tetragonal MoSi₂(110)", "rev-vdW-DF2": 0.61, "r²SCAN+rVV10": 0.67, "optB88-vdW": 0.57, "RPBE": 0.48}, {"member": "tetragonal MoSi₂(112)", "note": "cyclo[CH(SiH)CHCHCHCH]* moves an atom of the slab by 0.77 Å, so it doesn't simply lie on the face as that was cut. The top moves an atom of the slab by 1.18 Å, so it doesn't simply lie on the face as that was cut. ", "rev-vdW-DF2": 0.77, "r²SCAN+rVV10": 0.73, "optB88-vdW": 0.75, "RPBE": 0.66}, {"member": "δ-Ni₂Si(100)", "rev-vdW-DF2": 0.05, "r²SCAN+rVV10": 0.07, "optB88-vdW": 0.06, "RPBE": 0.04}]}]}